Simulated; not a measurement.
{"formula": "Zr4AlPN2", "space_group": "P-6m2", "property": "electric field gradients and quadrupole couplings", "method": {"name": "r²SCAN", "program": "dft", "known_error": "In our tests on 74 crystals, 83 quadrupole couplings of various elements lay typically 10% from the measured ones, and within 25% four times in five, though small ones can be far off."}, "notes": ["The gradients are for atoms at rest. Vzz is the tensor's principal value of largest size. A coupling is the size of eQVzz/h, for the isotope's tabulated quadrupole moment Q (Stone, IAEA, INDC(NDS)-0833, 2021). A site's number counts its element's sites in the structure's order.", "At Zr1, Zr2, P and N, a coarser mesh of k-points may change the gradient by up to a quarter, or by 0.04 × 10²¹ V/m² where it is small."], "values": {"sites": {"Zr1": {"Vzz_1e21_V_per_m2": -1.83, "asymmetry": 0.0, "isotope": "91Zr", "quadrupole_coupling_size_MHz": 7.8, "highest_NQR_line_MHz": 2.34}, "Zr2": {"Vzz_1e21_V_per_m2": 3.14, "asymmetry": 0.0, "isotope": "91Zr", "quadrupole_coupling_size_MHz": 13.4, "highest_NQR_line_MHz": 4.01}, "Al": {"Vzz_1e21_V_per_m2": -5.21, "asymmetry": 0.0, "Vzz_axis": "along c", "isotope": "27Al", "quadrupole_coupling_size_MHz": 18.5, "highest_NQR_line_MHz": 5.54}, "P": {"Vzz_1e21_V_per_m2": -0.16, "asymmetry": 0.0}, "N": {"Vzz_1e21_V_per_m2": -0.12, "asymmetry": 0.0, "isotope": "14N", "quadrupole_coupling_size_MHz": 0.06, "highest_NQR_line_MHz": 0.045}}}, "structure": {"cell": {"a": 3.333, "c": 13.179}, "sites": [["Zr", "2g", 0, 0, 0.3643], ["Zr", "2h", "1/3", "2/3", 0.1745], ["Al", "1a", 0, 0, 0], ["P", "1d", "1/3", "2/3", 0.5], ["N", "2i", "2/3", "1/3", 0.2674]], "relaxed_in": "r²SCAN", "starting_structure": "a calculated one from the Open Quantum Materials Database"}, "ground_state": {"method": "r²SCAN", "program": "dft", "energy_above_hull_meV_per_atom": 114, "magnetic_order": "none"}, "notes_on_the_results": {"notes": ["By Löwdin's projections, Al's p orbital along the axis of Vzz holds 1.05 electrons, and the two across it 0.64 each on average. These counts move charge from anions to cations, so they compare only between sites with like neighbours, and to about 0.03 electron. In our tests such counts followed large changes of a gradient, but not always those of about 10%."]}, "run_times": {"this_property": ["r²SCAN single point with electric field gradients (8 atoms, 4,375 k-points): 33 s on 16 vCPUs (Intel Xeon).", "r²SCAN single point with electric field gradients (8 atoms, 1,805 k-points): 38 s on 4 vCPUs (Intel Xeon).", "r²SCAN single point (8 atoms, 900 k-points): 38 s on 4 vCPUs (Intel Xeon).", "Together these used 14 vCPU-minutes."]}}